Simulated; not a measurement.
{"formula": "Zr3RhAl3", "space_group": "Cmcm", "property": "optical response and colour of a metal", "method": {"name": "r²SCAN", "program": "dft", "known_error": "In our tests on 21 metals, its reflectance near 633 nm missed the measured one by 4 percentage points in the median, but by 19 to 28 in copper, TiN and AuAl₂, and in an earlier test by 38 in VN."}, "notes": ["The spectrum is that of independent particles, without local fields or spin–orbit coupling. The free electrons' damping isn't calculated, but taken as 0.1 eV. The transitions between bands are smeared by 0.1 eV, and their lifetimes, which would smooth peaks and dips, are left out.", "A reflectance is a flat surface's at normal incidence, and the colour is that of its mirror reflection in daylight. They and ε are means over polarisations. The film is free-standing and has that mean ε, and the sunlight is AM1.5G. The sphere is far smaller than the wavelength, and a value for a range is a mean over photon energy.", "The lowest plasmon is taken as the first energy at which ε₁ rises through zero with an ε₂ under 2, or under 5 if that zero is sharp. The strongest peak of energy loss can lie far higher. Over 8 eV ε₁ often grazes zero, so the plasmon can be many eV wide, and another zero could have counted. Its energy hasn't been tested against measurement."], "values": {"unscreened_plasma_energy_of_free_electrons_eV": 3.66, "least_unscreened_plasma_energy_over_polarisations_eV": 2.31, "polarisation_of_plasmon_and_onset": "along a", "lowest_plasmon_eV": 16.72, "interband_onset_eV": null, "reflectance_percent": {"450 nm": 45, "550 nm": 51, "633 nm": 52, "650 nm": 53}, "permittivity_at_633_nm": {"ε1": -0.05, "ε2": 18}, "interband_ε2": {"0.5 eV": 52, "0.75 eV": 36, "1 eV": 33, "1.25 eV": 29, "1.5 eV": 22, "2 eV": 17, "3 eV": 12, "5 eV": 8.9}, "plasmonic_quality_−ε1/ε2_at_633_nm": 0.0, "colour_CIELAB": {"L*": 76, "a*": -1, "b*": 6, "C*": 6}, "sunlight_absorbed_by_an_opaque_piece_percent": 44, "daylight_through_a_10_nm_film_percent": 28, "width_of_hyperbolic_range_eV": 0.0, "absorption_of_a_small_sphere_in_water_um2_per_um3": {"400 to 700 nm": 17, "700 to 1350 nm": 5.4}, "mean_interband_ε2_from_800_to_2500_nm": 33}, "structure": {"cell": {"a": 3.405, "b": 10.762, "c": 14.184}, "sites": [["Zr", "4c", 0, 0.006, 0.25], ["Zr", "8f", 0, 0.3101, 0.5923], ["Rh", "4a", 0, 0, 0], ["Al", "4c", 0, 0.2714, 0.25], ["Al", "8f", 0, 0.4099, 0.1024]], "relaxed_in": "r²SCAN", "starting_structure": "a calculated one from the Alexandria database"}, "ground_state": {"method": "r²SCAN", "program": "dft", "energy_above_hull_meV_per_atom": 69, "magnetic_order": "none"}, "notes_on_the_results": {"notes": ["The free electrons' plasma energy is 3.66 eV (5.3 along a, 2.6 along b and 2.3 along c). The plasmon is given for light polarised along a, where the crystal conducts best. That polarisation's ε₁ first rises through zero at 3.67 eV, but with an ε₂ of 8.7 that is too damped to count as a plasmon. The lowest zero that is sharp, or has little loss, is the plasmon at 16.72 eV.", "For light polarised along a, the ε₂ of the transitions between bands is already over 1 at 0.3 eV, the lowest energy that is looked at, so no onset is given. A clear window, in which it stays under 1 just above the plasmon, is looked for only where the plasmon lies under 5 eV.", "At 633 nm, by axis, ε is −3.8 + 17i along a, 1.5 + 16i along b and 2.2 + 20i along c. Depending on the polarisation, it reflects 56% along a, 48% along b and 52% along c, a contrast of 8 points.", "The absorption of a small sphere of it in water has no strong, clear peak between 0.5 and 5 eV, but rises to 55 μm² per μm³ by 5 eV. The sphere's plasmon needs ε₁ near −3.5 and a small ε₂.", "From 0.47 eV to 5.08 eV, ε₁ is negative for one polarisation and positive for another, and that is the widest of several such stretches. But to count as hyperbolic it has to be larger in size than ε₂ in both, and no such range is 0.05 eV wide. Within that stretch it comes nearest at 2.72 eV, where ε is −4.0 + 12i along a, 4.0 + 11i along b and 2.6 + 13i along c."]}, "run_times": {"this_property": ["r²SCAN single point with independent-particle optics (14 atoms, 324 k-points, 182 bands, k·p interpolation between the k-points): 99 s on 16 vCPUs (Intel Xeon)."]}}